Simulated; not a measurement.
{"step": "CoCp(CO)2* + H* → Co(CO)2* + CpH*", "abbreviations": {"CpH": "cyclopentadiene, C5H6", "Cp": "cyclopentadienyl, C5H5"}, "face": "CoAl(110)", "about": "Part of a network of reactions for the thermal atomic layer deposition of CoAl on itself. The slab was cut from the crystal at rev-vdW-DF2's lattice (a = 2.839 Å), and is 6.2 Å thick, with its lowest 50% of atoms held and Al and Co outermost. It's the face that NiAl and RhAl have lowest in rev-vdW-DF2, and its surface energy is 5% above that of CoAl's own lowest, (210), at the middle of the film's range of chemical potentials. In rev-vdW-DF2's tests of this slab with Cl, CO and an adatom, a finer k-mesh than the energies' moved an energy of adsorption by up to 0.02 eV (0.8%), a wider cell (where the site was the same) by 0.006 eV (0.3%), and more held layers by 0.04 eV (1.9%), where the percentages are of those energies' mean size. The clean slab has no moment in rev-vdW-DF2, but r²SCAN+rVV10 has a magnetic state that is 41 meV an atom lower, which isn't used.", "method": "Plane-wave PAW DFT in our DFT code. rev-vdW-DF2 made the structures and vibrations, from starts that learned potentials proposed, and r²SCAN+rVV10, optB88-vdW and RPBE are single points on those structures. optB88-vdW is close kin to rev-vdW-DF2, so their agreement shows little, and RPBE has no dispersion, so it binds large fragments too weakly. A star marks what is adsorbed. Each fragment is alone in its cell on a clean face, where a film that grows is crowded and rough. Energies are electronic, with no zero-point energy unless they say so. The slab is Al56Co56, with its lowest 56 atoms held, in a cell of 1.60 nm² by 25 Å, with a dipole correction. Its k-mesh is 2×2 shifted for structures and 2×2 shifted for energies, which are extrapolated from a Gaussian smearing of 0.2 eV. Each energy had a search for lower electronic states. rev-vdW-DF2's also tested for a magnet, and the other methods have spin only where it found one. Wavenumbers are with the slab held still, so by the reduced mass the stretch of a bond to one of its atoms is too low, by up to about half where that atom is much the lighter. Reactants and products are each at their lowest found, and apart, from runs that aren't among those timed here. For a metal complex that any cycle doses, a whole silane, H2, O2, O3 and N2O, that is only among the forms in which it lands from the gas. Atoms count as bonded within 1.22 times the sum of their covalent radii plus 0.1 Å, and hollows of different stacking aren't told apart.", "search": "The learned potential PET-MAD began 64 scans, and refined the lowest. Another learned potential climbed from 32 copies of the lowest tops. DFT tried 3 of the lowest paths, and a lower one may exist. Moves between sites and conformers are taken to be faster than the step. One calculator jumped between all these structures, which is the likely cause of any warning on its trajectory's energy.", "known_errors": ["Against 15 barriers of small molecules on Ru, Rh, Ir and NiAl, derived from measurements (three are those of functionals that match molecular beams, one of them RPBE), the mean absolute error was 0.41 eV (46% of the mean size) in rev-vdW-DF2, 0.50 (55%) in r²SCAN+rVV10, 0.35 (39%) in optB88-vdW and 0.16 (18%) in RPBE. On average rev-vdW-DF2 put the 7 from the gas 0.56 eV (77%) too low, the 5 splittings on the surface 0.29 eV (31%) too low and the 3 recombinations 0.28 eV (22%) too high. In rev-vdW-DF2, 29 differences between them of over 0.2 eV (0.87 on average) were 58% off, and 86% had the right sign. So rev-vdW-DF2 missed our pass mark (0.2 eV and 25%, with differences under 50% off and 85% right in sign). RPBE met it. Trends between faces are barely tested. No measured case had a halogen, a precursor or a large ligand, or was on Mo or a silicide.", "In all 26 whole reactions that were checked against tabulated enthalpies (of metal halides, carbonyls and RuO₄), all four methods put the way from the gaseous precursor to the film too far uphill, by a mean 1.6 to 1.9 eV a molecule (47% to 57% of the mean size). Their spread doesn't show this error, and how it's shared among the steps is unknown.", "A random 162 steps were searched again on PET-MAD alone, about three times as hard and from another seed. In rev-vdW-DF2 its top was over 0.1 eV lower (about 14% of a typical barrier) in 24, and that much higher in 11. Only 10 of the lower ones were converged saddles that lead to the products, and those were at most 0.5 eV lower.", "As a test of the program alone, VASP made r²SCAN+rVV10 single points on the same structures for 1099 steps of smaller fragments without spin. Its barriers differed from our DFT code's by a mean 0.004 eV (0.6% of their mean size), and by at most 0.03."], "outcome": "On the lowest proposed path DFT couldn't converge this step's saddle, so the barrier is only an estimate, which may be too high or too low. The top is no stationary point: DFT relaxed it with its reacting coordinates held where PET-MAD's path was highest, and with springs on any other bond within the adsorbate that was about to part. Its distances from the slab were held too, as a first relaxation slid away from that point or was otherwise unsound. ", "reaction_energy_eV": {"rev-vdW-DF2": 0.13, "optB88-vdW": 0.25, "RPBE": 0.22, "signs": "agree"}, "in_rev-vdW-DF2": {"apart": {"CoCp(CO)2*": "Co to 1 Al and 2 Co; C to 1 Co (×2)", "H*": "H to 2 Co", "Co(CO)2*": "Co to 2 Al and 2 Co; C to 1 Co; C to 2 Al and 2 Co", "CpH*": "C to 1 Al and 1 Co (×2); C to 1 Co (×2)"}, "at_the_top": {"bonds_to_the_slab_Å": {"Co1–Co(s)": [2.31, 2.31], "Co1–Al(s)": [2.5, 2.65], "C8–Co(s)": [2.06], "C10–Co(s)": [2.07], "C12–Co(s)": [1.77], "C14–Co(s)": [1.77], "H16–Co(s)": [1.64, 1.72]}, "own_bonds_Å": {"C2–C4": 1.42, "C4–C6": 1.39, "C6–C8": 1.46, "C2–C10": 1.41, "C8–C10": 1.49, "Co1–C12": 1.96, "C12–O13": 1.19, "Co1–C14": 1.96, "C14–O15": 1.19}, "bader_charge_e": -1.79, "bader_charges_e": {"Co1": -0.1, "C2": -0.05, "C4": -0.06, "C6": -0.05, "C8": -0.18, "C10": -0.23, "C12": 0.61, "O13": -1.1, "C14": 0.6, "O15": -1.1}, "work_function_eV": {"clean": 5.01, "with_it": 4.86}, "d_band_centre_of_the_bonded_atoms_when_clean_eV": -0.72, "moment_of_the_cell_μB": 1.07, "largest_move_of_a_slab_atom_Å": 0.27, "wavenumbers_cm-1": "155i 62i 46 62 65 80 89 97 145 166 188 203 237 239 263 292 399 408 442 443 534 553 702 734 773 801 810 830 905 922 1001 1035 1047 1084 1144 1180 1246 1248 1336 1374 1446 1755 1780 2633 2928 3101 3116 3126"}}, "notes": ["Whatever has over nine atoms other than H is in a wider cell than the rest. Each energy is taken against its own cell's clean slab."], "doubts": ["Some of these results are doubtful; see the notes after them."], "notes_on_the_results": {"doubts": ["CoCp(CO)2* had the program's warning on its electronic state: unconfirmed nonmagnetic state.", "Co(CO)2* has a ligand that touches its Co only by another atom than the usual C, which is 2.47 Å away.", "Co(CO)2* has a moment, but r²SCAN+rVV10 would make the whole slab a magnet. So that method ran without spin, and its energy includes rev-vdW-DF2's change with spin, of -0.15 eV.", "The top has a moment, but r²SCAN+rVV10 would make the whole slab a magnet. So that method ran without spin, and its energy includes rev-vdW-DF2's change with spin, of -0.07 eV."]}, "run_times": ["a search for a fragment's poses with the learned potential PET-MAD (127 atoms): 2,824 s on 16 vCPUs (AMD EPYC).", "a search for a step's saddles with the learned potential PET-MAD (128 atoms): 7,059 s on 16 vCPUs (AMD EPYC).", "rev-vdW-DF2 search for a saddle and its ends in our DFT code, with the learned potential PET-MAD choosing the steps (128 atoms): 12,948 s on 16 vCPUs (AMD EPYC).", "rev-vdW-DF2 relaxation of a slab in our DFT code (112 atoms): 90 s on 16 vCPUs (AMD EPYC).", "rev-vdW-DF2 single point on a slab in our DFT code, with a search for lower electronic states, 4 runs (112 to 128 atoms): 39 to 1,144 s each on 16 vCPUs (AMD EPYC, Intel Xeon).", "r²SCAN+rVV10 single point on a slab in our DFT code, with a search for lower electronic states, 2 runs (112 to 128 atoms): 229 to 667 s each on 16 vCPUs (AMD EPYC, Intel Xeon).", "optB88-vdW single point on a slab in our DFT code, with a search for lower electronic states, 2 runs (112 to 128 atoms): 59 to 2,160 s each on 16 vCPUs (AMD EPYC, Intel Xeon).", "RPBE single point on a slab in our DFT code, with a search for lower electronic states, 2 runs (112 to 128 atoms): 37 to 1,201 s each on 16 vCPUs (AMD EPYC).", "searches for saddles and their ends with a learned potential, and not DFT (128 atoms): 27 s on one shared H100.", "rev-vdW-DF2 relaxation of a held top in our DFT code, with the learned potential PET-MAD choosing the steps (128 atoms): 613 s on 16 vCPUs (AMD EPYC).", "rev-vdW-DF2 force constants of an adsorbate by finite differences in our DFT code, 3 runs (128 atoms): 1,642 to 2,920 s each on 16 vCPUs (AMD EPYC, Intel Xeon)."]}